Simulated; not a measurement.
{"material": "amorphous Sb₄₈Te₅₂", "family": "selector and phase-change alloys", "design": {"base": "Te", "second": "Sb", "second_percent": 48, "third": null, "third_percent": 0, "fourth": null, "fourth_percent": 0}, "nominal_atomic_percent": {"Sb": 48.0, "Te": 52.0}, "method": "One cell of this glass, which learned potentials quenched from the melt and DFT then relaxed. One cell's values scatter about the glass's. The melts were cooled under a load, which was chosen to bring six trial glasses near their measured densities. So fast a quench leaves more disorder than a real glass has, and the composition may really crystallise or unmix. VASP then calculated the cells in r²SCAN+rVV10 at one k-point, without spin. A cell counts as relaxed if no force is over 0.15 eV/Å. A learned potential proposes how the ions follow a strain or a field, and directions in which it slides are pinned. That can leave one cell's modulus a fifth too high. The moduli are Voigt's averages, an upper bound. Neighbours are counted within 0.4 Å of the sum of their covalent radii but not across four-membered rings, and their means are over the atoms. The mean bond length averages each kind of bond's median. The formation energy is from the elements' crystals and molecules, whose runs had their own cutoff and k-meshes, with no correction. The electrons' responses are plain r²SCAN's. The spectrum is of independent electrons on a finer mesh, with the empty bands raised by HSE06's shift. Tauc's line is fitted where α is 100,000 to 400,000 per cm. The index is at 1550 nm, from that spectrum alone. The index leaves out the defects' absorption, below the Tauc gap or under 0.25 eV in r²SCAN. A nearly gapless cell's index can be a fifth from the others'.", "check_against_measurements": {"summary": "Against measurements on chalcogenide films and glasses, this method's mean error, and its root-mean-square error in a change, were: density 3% low and 4% (32 cases, and 1 with no value); Young's modulus 14% low and 20% (32 cases); index 7% high and 11% (18 cases); dielectric constant κ 4% high and 24% (8 cases, and 2 with no value); Tauc gap 22% low and 29% (27 cases). Over amorphous materials of all sorts, they were 1% high and 2% for 50 bond lengths, and 1% high and 13% for 53 coordination numbers. Between like materials the Tauc gap did no better than predicting no change. There were too few cases to judge dielectric constant κ. No formation energy or thermal conductivity was compared.", "properties": {"density": {"bar": "met", "least_change_taken_as_resolved": "10%"}, "Young's modulus": {"bar": "missed, with an error in a change of 20%, against a bar of 13% and 44% for predicting no change", "least_change_taken_as_resolved": "22%"}, "refractive index": {"bar": "missed, with an error in a change of 11%, against a bar of 3.5% and 22% for predicting no change", "least_change_taken_as_resolved": "13%"}, "mean bond length": {"bar": "missed, with an error in a change of 2.7% among films, against a bar of 2% and 22% for predicting no change", "least_change_taken_as_resolved": "4%"}, "mean coordination number": {"bar": "missed, with an error in a change of 13% (15% among films), against a bar of 10% and 69% for predicting no change", "least_change_taken_as_resolved": "17%"}}, "failed": {"Tauc gap, between like materials": "an error in a change of 29%, against a bar of 9% and 24% for predicting no change"}}, "atoms_in_the_cell": {"Sb": 48, "Te": 52}, "density_g_per_cm3": 5.784, "youngs_modulus_gpa": 19.479, "mean_coordination": 2.7, "mean_bond_length_angstrom": 2.909, "formation_energy_ev_per_atom": 0.027, "bulk_modulus_gpa": 16.466, "shear_modulus_gpa": 7.476, "failures": [], "structure_from_the_learned_potential": {"cubic_cell_side_angstrom": 14.993, "positions_angstrom": {"Sb": [[5.186, 14.504, 12.915], [9.426, 10.378, 5.502], [6.132, 0.751, 2.133], [0.045, 7.855, 5.534], [6.649, 12.137, 7.589], [14.667, 9.475, 8.52], [12.351, 4.143, 0.459], [9.909, 14.417, 8.262], [1.158, 2.769, 7.796], [13.093, 13.78, 10.78], [1.597, 0.459, 6.01], [6.166, 12.88, 2.262], [9.674, 4.326, 8.581], [0.367, 11.553, 10.372], [8.878, 12.231, 0.638], [0.177, 1.018, 14.123], [8.671, 1.525, 14.125], [2.065, 7.75, 8.475], [4.179, 14.378, 6.664], [8.081, 10.357, 11.85], [13.185, 5.757, 7.845], [0.034, 6.143, 3.191], [7.739, 6.917, 1.557], [3.0, 2.456, 3.878], [2.045, 9.688, 4.593], [10.259, 6.358, 12.675], [14.153, 7.839, 10.91], [13.285, 11.711, 0.731], [12.061, 3.638, 3.724], [5.566, 6.915, 5.184], [2.712, 2.306, 10.702], [2.562, 10.864, 12.084], [1.626, 13.492, 3.393], [4.174, 8.745, 1.196], [0.847, 6.109, 14.327], [12.767, 9.058, 4.231], [4.142, 12.881, 0.181], [8.176, 9.643, 14.616], [1.444, 14.583, 8.856], [4.215, 4.43, 1.844], [5.483, 4.589, 6.953], [10.992, 10.288, 12.06], [6.156, 8.163, 8.98], [11.006, 13.35, 3.824], [9.036, 1.841, 5.082], [5.818, 4.113, 11.864], [11.976, 2.836, 11.768], [2.773, 12.118, 8.159]], "Te": [[0.09, 8.188, 1.062], [4.228, 12.546, 4.423], [0.217, 13.092, 14.07], [12.1, 1.409, 14.423], [5.47, 1.896, 10.168], [13.279, 5.527, 13.077], [9.019, 0.907, 1.9], [7.512, 13.799, 9.631], [10.554, 10.679, 2.472], [4.364, 9.121, 6.869], [2.657, 4.512, 6.18], [8.562, 10.196, 8.306], [0.429, 5.348, 9.501], [3.071, 8.263, 11.129], [14.367, 3.922, 5.364], [0.733, 11.74, 6.039], [5.529, 1.536, 4.833], [4.606, 5.696, 9.369], [11.494, 7.454, 9.962], [8.147, 13.416, 5.524], [7.805, 7.552, 11.606], [9.838, 4.585, 5.134], [4.651, 12.3, 10.719], [12.199, 6.423, 2.6], [5.244, 10.416, 14.068], [9.409, 4.669, 0.027], [11.671, 0.918, 5.379], [0.555, 3.859, 1.003], [12.268, 3.157, 8.661], [2.288, 14.907, 12.288], [13.397, 13.991, 2.401], [8.302, 1.933, 7.839], [1.517, 10.946, 1.979], [14.198, 10.137, 12.647], [6.328, 9.286, 2.945], [13.762, 14.416, 8.097], [11.948, 11.671, 5.933], [7.823, 6.747, 7.191], [11.396, 11.848, 9.558], [10.673, 0.38, 10.937], [3.142, 6.576, 3.339], [8.0, 13.787, 13.2], [5.913, 2.344, 14.241], [8.867, 3.824, 11.245], [10.874, 7.928, 5.932], [11.248, 12.622, 13.852], [6.731, 4.688, 3.209], [3.038, 4.09, 12.855], [2.763, 0.461, 1.569], [5.572, 6.582, 14.778], [14.559, 1.793, 11.429], [10.967, 8.521, 14.538]]}}, "structure_relaxed_by_dft": {"cubic_cell_side_angstrom": 15.302, "positions_angstrom": {"Sb": [[5.599, 14.97, 13.357], [9.646, 10.478, 5.699], [6.202, 0.863, 2.273], [0.033, 8.126, 5.447], [6.849, 12.399, 7.743], [14.869, 9.639, 8.883], [12.469, 4.177, 0.566], [10.147, 14.671, 8.501], [1.235, 2.706, 7.767], [13.27, 13.948, 11.044], [1.763, 0.257, 6.404], [6.3, 13.27, 2.413], [10.077, 4.485, 8.711], [0.177, 11.618, 10.883], [8.977, 12.549, 0.533], [0.183, 0.9, 14.387], [8.929, 1.875, 14.624], [1.977, 7.954, 8.658], [4.388, 14.37, 6.872], [8.306, 10.646, 12.089], [13.657, 5.574, 7.662], [0.149, 6.34, 3.16], [7.704, 6.934, 1.574], [3.191, 2.521, 4.163], [2.012, 10.037, 4.612], [10.308, 6.671, 12.847], [14.268, 7.937, 11.192], [13.492, 12.027, 0.737], [12.412, 3.381, 3.92], [5.752, 7.11, 5.293], [2.727, 2.161, 10.916], [2.777, 11.153, 12.159], [1.616, 13.819, 3.511], [4.289, 8.977, 1.148], [0.64, 5.966, 14.542], [12.928, 9.158, 4.255], [4.319, 13.39, 0.267], [8.227, 9.927, 14.865], [1.515, 14.593, 9.154], [4.145, 4.533, 2.141], [5.94, 4.816, 7.177], [11.243, 10.518, 12.332], [6.27, 8.402, 9.117], [11.215, 13.521, 3.862], [9.215, 1.781, 5.277], [5.868, 4.13, 11.951], [12.275, 2.891, 11.962], [2.813, 12.191, 8.171]], "Te": [[0.426, 8.195, 0.994], [4.241, 12.819, 4.465], [0.084, 13.342, 14.265], [12.135, 1.544, 14.552], [5.53, 1.875, 10.307], [13.293, 5.659, 13.476], [9.114, 0.965, 2.015], [7.696, 14.127, 9.773], [10.703, 11.055, 2.427], [4.578, 9.252, 6.87], [2.939, 4.466, 6.442], [8.758, 10.381, 8.431], [0.432, 5.56, 9.532], [3.062, 8.447, 11.284], [14.879, 3.957, 5.538], [0.614, 12.003, 6.059], [5.721, 1.523, 5.028], [4.784, 5.902, 9.498], [11.512, 7.939, 10.447], [8.395, 13.593, 5.688], [7.867, 7.852, 11.781], [10.064, 4.505, 4.901], [4.64, 12.537, 10.588], [12.565, 6.43, 2.819], [5.334, 10.837, 14.396], [9.443, 4.781, 15.271], [11.911, 0.955, 5.581], [0.23, 3.805, 0.963], [12.647, 3.147, 8.769], [2.506, 0.044, 12.849], [13.572, 14.317, 2.404], [8.609, 2.13, 8.062], [1.51, 11.328, 2.033], [14.589, 10.101, 13.113], [6.476, 9.392, 2.876], [14.141, 14.607, 8.418], [12.197, 11.778, 5.937], [8.039, 6.889, 7.46], [11.445, 12.2, 9.752], [10.926, 0.425, 11.145], [3.312, 6.815, 3.589], [8.322, 14.261, 13.431], [5.982, 2.332, 14.48], [9.165, 4.155, 11.351], [11.268, 8.136, 6.257], [11.411, 12.911, 14.225], [6.775, 4.687, 3.18], [3.031, 4.377, 12.614], [2.896, 0.482, 1.748], [5.561, 6.797, 15.052], [14.851, 1.666, 11.718], [11.064, 8.852, 14.756]]}}, "run_times": ["melt and quench on a learned NEP in LAMMPS, and an anneal on PET-MAD-S 1.6, 6 runs (100 atoms): 1,393 to 1,902 s each on 4 vCPUs (AMD EPYC).", "r²SCAN+rVV10 relaxation in VASP, 5 runs (100 atoms): 757 to 2,739 s each on 16 vCPUs (AMD EPYC).", "r²SCAN response to a field in VASP, 2 runs (100 atoms): 3,946 to 4,266 s each on 16 vCPUs (AMD EPYC).", "r²SCAN+rVV10 force constants in VASP, 2 runs (100 atoms): 602 to 1,017 s each on 16 vCPUs (AMD EPYC).", "r²SCAN+rVV10 elastic constants in VASP, 5 runs (100 atoms): 838 to 1,742 s each on 16 vCPUs (AMD EPYC, Intel Xeon).", "HSE06 levels in VASP, 3 runs (100 atoms): 186 to 257 s each on 16 vCPUs (AMD EPYC).", "r²SCAN optical spectrum in VASP, 3 runs (100 atoms): 931 to 998 s each on 16 vCPUs (AMD EPYC).", "r²SCAN response to a field in VASP, with no result: 12,854 s on 16 vCPUs (AMD EPYC)."]}